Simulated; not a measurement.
{"formula": "Rb2MgHgF6", "space_group": "Fm-3m", "property": "relaxed structure and formation energy", "method": {"name": "r²SCAN", "program": "dft", "known_error": "On oxides and halides in our tests, it missed measured formation enthalpies by 0.07 eV per atom and volumes by 1% on average. Its competing phases and elements may have used any of our builds. Put on one zero, their energies agreed within 0.13 meV per atom in nine of ten, but about one magnetic run in fifty ended in another state."}, "notes": ["A learned potential took the relaxation's first steps, and DFT finished it. No distortion of lower symmetry was looked for, except any that an order of spins or orbitals brings, so the crystal may be unstable against one.", "The values with spin–orbit coupling rest on a further run, with no atom moved. All the others leave it out.", "The hull is built from a list of measured and predicted phases of these elements, in the same method. Most of those were relaxed by a learned potential and then loosely by DFT, which in a few left the potential's cell as it was.", "The formation energy is relative to bcc Rb, hcp Mg, solid Hg and F₂ molecules.", "Our list of phases has no other structure of this formula, so none was compared.", "The gap of a halide in r²SCAN is typically 25 to 35% too narrow, by our tests.", "With spin–orbit coupling a gap in r²SCAN is usually too narrow, so it needn't be nearer the real one than the gap without."], "structure": {"cell": {"a": 8.562}, "sites": [["Rb", "8c", 0.25, 0.25, 0.25], ["Mg", "4a", 0, 0, 0], ["Hg", "4b", 0.5, 0.5, 0.5], ["F", "24e", 0.2323, 0, 0]], "relaxed_in": "r²SCAN", "before_relaxation": {"source": "a calculated one from the Alexandria database", "space_group": "Fm-3m", "cell": {"a": 8.718}, "sites": [["Rb", "8c", 0.25, 0.25, 0.25], ["Mg", "4a", 0, 0, 0], ["Hg", "4b", 0.5, 0.5, 0.5], ["F", "24e", 0.2322, 0, 0]]}}, "values": {"formation_energy_eV_per_atom": -2.864, "energy_above_hull_meV_per_atom": 0, "cohesive_energy_eV_per_atom": 3.76, "band_gap_eV": 3.78, "gap_is_direct": true, "least_direct_gap_eV": 3.78, "density_g_per_cm3": 5.4, "volume_Å3_per_atom": 15.69, "magnetic_order": "none", "formation_energy_with_spin_orbit_eV_per_atom": -2.858, "band_gap_with_spin_orbit_eV": 3.67, "least_direct_gap_with_spin_orbit_eV": 3.67, "dimensions_of_bonding": 3, "is_polar": false, "nearest_neighbours_Å": {"Mg–F": 1.99, "Hg–F": 2.29, "Rb–F": 3.03}, "neighbours": {"Rb": "12 F at 3.03 Å [RbF₁₂ cuboctahedron]", "Mg": "6 F at 1.99 Å [MgF₆ octahedron]", "Hg": "6 F at 2.29 Å [HgF₆ octahedron]", "F": "1 Mg at 1.99 Å, 1 Hg at 2.29 Å and 4 Rb at 3.03 Å"}, "shortest_distances_of_other_pairs_Å": {"Rb–Mg": 3.71, "Rb–Hg": 3.71}, "lowest_mixture_of_other_formulas": [{"formula": "Rb3Mg2HgF9", "space_group": "P-3m1", "share_of_atoms": 0.75, "formation_energy_eV_per_atom": -3.087, "structure_is_from": "Alexandria"}, {"formula": "RbHgF3", "space_group": "Pnma", "share_of_atoms": 0.25, "formation_energy_eV_per_atom": -2.174, "structure_is_by_analogy": true}], "energy_above_that_mixture_meV_per_atom": -5}, "notes_on_the_results": {"notes": ["Through its 6 F, Mg shares corners with 6 Hg. Through its 6 F, Hg shares corners with 6 Mg. That count leaves out Rb.", "The RbHgF₃ in the mixture lies 11 meV per atom below a measured form, which is in space group Pm-3m (COD 1527534).", "The relaxed crystal is itself among the listed phases, one from Alexandria.", "No moments survive from a start with parallel spins.", "The band gap is direct, at Γ."]}, "run_times": {"relaxation_and_ground_state": ["The learned potential PET-MAD, first guess at the structure, which DFT may not use (10 atoms): 22 s on 4 vCPUs (Intel Xeon).", "r²SCAN single point, 3 runs (10 atoms): from 7 s (6×6×6 k-mesh) to 10 s (4×4×4 k-mesh, spin-polarised) on 4 vCPUs (Intel Xeon), summing to 24 s.", "r²SCAN relaxation (10 atoms, 4×4×4 k-mesh, 4 steps): 5 s on 4 vCPUs (Intel Xeon).", "r²SCAN single point with band energies, 2 runs (10 atoms, 4×4×4 k-mesh): 3 s (bands at 2 k-points) and 6 s (bands at 32 k-points) on 4 vCPUs (Intel Xeon).", "r²SCAN+SOC single point with band energies (10 atoms, 4×4×4 k-mesh, bands at 8 k-points): 17 s on 4 vCPUs (Intel Xeon).", "r²SCAN+SOC single point with band energies (10 atoms, 4×4×4 k-mesh, with a search for the band edges over many further k-points): 3 s on 16 vCPUs (AMD EPYC).", "Together these used 5.9 vCPU-minutes."]}}